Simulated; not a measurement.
{"subject": "A step of wet etching: the Si–C bond of Si(OSiH₃)₂(OH)–CH₃, attacked in water by F⁻, with 3 further water molecules", "context": "The cluster is a free molecule that stands for one site of a low-k organosilicate, with no lattice to hold it. The etchant is met in ammonium fluoride and buffered HF. Clusters and etchants are crossed systematically, so this needn't be a workable etch, and one step's rate isn't a film's etch rate.", "cluster_smiles": "O[Si:1](O[SiH3])(O[SiH3])[CH3:2]", "etchant_smiles": "[F-:3]", "numbered_atoms": "1 is the centre, 2 leaves it, and 3 or an atom like it attacks. Protons on N, O, S and halogens are free to move, so the names are of the starting forms.", "total_charge": -1, "method": {"search": "A learned potential (OrbMol-v2), with a correction for the solvent that we fitted to DFT, searched at random for the complexes, intermediates and saddles, with protons passing directly or by way of the other molecules. It kept only paths on which the named etchant breaks the named bond, though a water may bind the centre too, and which leave the cluster's other bonds whole. So an attack by another of the molecules, on another bond or on a capping group may be faster. Most of that search ran on a quicker network that we taught to copy the potential, which then refined the lowest. All structures are closed shells, so no path by way of radicals, or of the solid's own electrons and holes, was searched.", "structures_and_vibrations": "B3LYP-D4 in PySCF, in a C-PCM continuum of water with SMD's radii (but at least 2 Å for metals), then converged the lowest candidates, followed each saddle downhill to both its ends by relaxations in short steps, and gave the vibrations, by differences of its forces. Its basis is def2-SVP on H to F, and def2-TZVP on heavier atoms without the main groups' f functions, with diffuse functions on N, chalcogens and halogens. Every structure, vibration and energy here is from DFT or beyond. ", "energies": "Final energies are single points by PySCF, in the def2-TZVPD basis with density fitting, in SMD's continuum of water at 25 °C, with SMD18's radii for Br and I and at least 2 Å for each metal. Elements past Kr have def2's scalar-relativistic core potentials, and there is no other relativity, no spin–orbit coupling and no counterpoise correction. The second continuum is C-PCM, with 1.2 times the van der Waals radii (1.32 Å for H, and at least 2.4 Å for metals) and no surface tensions. The values in a vacuum are on the same structures. There most ions with two or more negative charges don't bind their last electrons, which only the basis holds in. CCSD(T) is a composite estimate of its basis limit in a vacuum, with ωB97M-V's solvation energy added: Hartree–Fock in quadruple zeta, MP2's correlation extrapolated from triple and quadruple zeta (both by PySCF), and Psi4's DLPNO-CCSD(T) less its local MP2 in triple zeta, with its normal cut-offs, but for a tight one on pairs and looser ones on triples. The bases are jun-cc-pV(n+d)Z for H, B to F and Al to Cl, cc-pwCVnZ for the d block, and aug-cc-pwCVnZ less its highest diffuse shell for the heavier p block, with core potentials from Cu on. The d block's outer cores and the heavier p block's d shells are correlated, and other cores are frozen. On 14 small reactions of ours, the local approximation was 0.014 eV (0.6% of their mean size) from canonical CCSD(T) on average, and at most 0.04 eV (3%), and bound every complex a little too weakly.", "charges_and_bond_orders": "Charges, Wiberg's bond orders (both in intrinsic atomic orbitals) and frontier levels are ωB97M-V's in SMD. Atoms are numbered by their lines in that point's own structure, and angles are in degrees.", "free_energies": "A free energy adds to each method's energy the zero-point and thermal terms of a rigid rotor and harmonic oscillator, with Grimme's free-rotor entropy for soft modes, at 1 mol/L. Each state is the lowest arrangement that was found for it, with no symmetry number or entropy of conformers, so values are for one bond. Changes of conformer and of hydrogen bonds, the moves of protons away from an intermediate's centre or within the reactants' and products' complexes, and a metal's uptake of water are all taken to be fast.", "barriers_and_rates": "The barrier is the largest rise in free energy along the path, from the separate reactants, their complex, or any intermediate that is reached before that rise's top. B3LYP-D4, with estimated thermal terms, judges which minima off the path are so reached. But where such a minimum seemed deep enough to raise the barrier, and its way in lay within about 30 kJ/mol of that top, ωB97M-V at 25 °C settles it for all methods. Every method's barrier is along the path that is lowest by ωB97M-V, which needn't be its own lowest. Rates are Eyring's, with no tunnelling or recrossing. The continuum is that of pure water at 25 °C at every temperature, which is a rough stand-in for a hot or concentrated bath, and its own entropy is counted in the energy. Bringing molecules together costs a gas's entropy here, so a barrier from the separate reactants probably grows too fast with temperature, by roughly 15 kJ/mol in 100 K, and these rates give no reliable activation energy."}, "known_errors": "These calculations missed their check against measurements, in every method. On 31 measured rates of molecules in water, ωB97M-V's barriers are 13 kJ/mol (17%) off on average, which is over a hundredfold in rate. It orders 49 of 53 clearly different pairs of molecules' rates rightly, but its differences are about as far off as the measured ones are large. Against 19 etch rates of Si, Ge and their compounds, each taken as one site's barrier, it's 27 kJ/mol (30%) off, and orders only 16 of 21 clear pairs rightly, so it doesn't predict selectivities. Its 22 activation energies are 30 kJ/mol (51%) too low on average. No molecule tested an oxidation, fluoride's attack on Si, or any bond of Si or Ge but Si–O, and nothing tested HfO₂, ZrO₂, a low-k film or any III–V compound but AlN. In our own tests, three new searches in place of the one, with an earlier and less thorough way of following them up, moved 102 barriers by 4 kJ/mol (6%) on average, 13 of them by over 10, and by at most 26. Converging and vibrating the structures again in a triple-zeta basis on every atom moved 21 smaller cases' barriers by 1.2 kJ/mol (1.4%) on average, and by at most 4. The forces leave out the grid's response. Adding it, on a finer grid, moved 34 structures' free energies by 0.3 kJ/mol on average (0.4% of a typical barrier), and by at most 3.", "separate_reactants": {"about": "The zero of every level is the cluster alone at 1 mol/L, and the etchant together with its waters at 1 mol/L, each in the continuum.", "cluster": {"centre": "Si2", "centre's_charge": 1.85, "centre's_neighbours": [{"atoms": "Si2–C1", "group": "CH₃, which leaves", "length_ang": 1.836, "bond_order": 0.81, "charge": -0.94}, {"atoms": "Si2–O3", "group": "OH", "length_ang": 1.646, "bond_order": 0.76, "charge": -0.91, "hydrogen_bonds_accepted": 0, "angle_from_the_leaving_atom": 108}, {"atoms": "Si2–O4", "group": "O(Si)", "length_ang": 1.638, "bond_order": 0.72, "charge": -1.02, "hydrogen_bonds_accepted": 0, "angle_from_the_leaving_atom": 112}, {"atoms": "Si2–O6", "group": "O(Si)", "length_ang": 1.639, "bond_order": 0.72, "charge": -1.02, "hydrogen_bonds_accepted": 0, "angle_from_the_leaving_atom": 110}], "highest_filled_eV": -10.955, "lowest_empty_eV": 0.766, "imaginary_modes_counted_as_real_per_cm": ["15i"]}, "etchant_with_its_waters": {"molecules": "F⁻ + 3 H₂O", "highest_filled_eV": -11.043, "imaginary_modes_counted_as_real_per_cm": ["44i"]}}, "mechanism": "associative: the centre takes a new group, and the bond breaks afterwards", "lowest_path_found": [{"point": "the reactants' complex", "molecules": "Si₃CH₁₀O₃ + F⁻ + 3 H₂O", "free_energy_at_25_C_kJ_per_mol": {"ωB97M-V": 27.9, "PBE0-D3(BJ)": 26.8, "r²SCAN-D4": 20.0, "LC-ωPBE-D3(BJ)": 32.8, "ωB97M-V in C-PCM": 26.5}, "energy_without_thermal_terms_by_ωB97M-V_kJ_per_mol": -49.9, "centre": "Si2", "centre's_charge": 1.82, "centre's_neighbours": [{"atoms": "Si2–C7", "group": "CH₃, which leaves", "length_ang": 1.843, "bond_order": 0.8, "charge": -0.94}, {"atoms": "Si2–O1", "group": "OH", "length_ang": 1.623, "bond_order": 0.82, "charge": -0.95, "hydrogen_bonds_accepted": 0, "angle_from_the_leaving_atom": 110}, {"atoms": "Si2–O3", "group": "O(Si)", "length_ang": 1.659, "bond_order": 0.67, "charge": -1.01, "hydrogen_bonds_accepted": 1, "angle_from_the_leaving_atom": 110}, {"atoms": "Si2–O5", "group": "O(Si)", "length_ang": 1.639, "bond_order": 0.71, "charge": -1.01, "hydrogen_bonds_accepted": 0, "angle_from_the_leaving_atom": 111}]}, {"point": "saddle 1", "what": "Between the two ends of its descents, Si2–F8 forms.", "unstable_mode_per_cm": "129i", "that_mode_mostly_changes": ["Si2–F8"], "free_energy_at_25_C_kJ_per_mol": {"ωB97M-V": 56.7, "PBE0-D3(BJ)": 64.9, "r²SCAN-D4": 55.2, "LC-ωPBE-D3(BJ)": 68.2, "ωB97M-V in C-PCM": 52.9}, "energy_without_thermal_terms_by_ωB97M-V_kJ_per_mol": -22.4, "centre": "Si2", "centre's_charge": 1.8, "centre's_neighbours": [{"atoms": "Si2–C7", "group": "CH₃, which leaves", "length_ang": 1.855, "bond_order": 0.79, "charge": -0.92}, {"atoms": "Si2–O1", "group": "OH", "length_ang": 1.678, "bond_order": 0.69, "charge": -0.88, "hydrogen_bonds_accepted": 1, "angle_from_the_leaving_atom": 121}, {"atoms": "Si2–O3", "group": "O(Si)", "length_ang": 1.653, "bond_order": 0.71, "charge": -1.01, "hydrogen_bonds_accepted": 0, "angle_from_the_leaving_atom": 117}, {"atoms": "Si2–O5", "group": "O(Si)", "length_ang": 1.687, "bond_order": 0.64, "charge": -1.03, "hydrogen_bonds_accepted": 0, "angle_from_the_leaving_atom": 101}, {"atoms": "Si2–F8", "group": "F", "length_ang": 2.233, "bond_order": 0.19, "charge": -0.69, "hydrogen_bonds_accepted": 1, "angle_from_the_leaving_atom": 84}]}, {"point": "intermediate 1", "what": "an adduct", "molecules": "Si₃CH₁₀O₃F⁻ + 3 H₂O", "free_energy_at_25_C_kJ_per_mol": {"ωB97M-V": 46.0, "PBE0-D3(BJ)": 53.2, "r²SCAN-D4": 43.9, "LC-ωPBE-D3(BJ)": 55.9, "ωB97M-V in C-PCM": 40.2}, "energy_without_thermal_terms_by_ωB97M-V_kJ_per_mol": -36.4, "centre": "Si2", "centre's_charge": 1.81, "centre's_neighbours": [{"atoms": "Si2–C7", "group": "CH₃, which leaves", "length_ang": 1.873, "bond_order": 0.76, "charge": -0.92}, {"atoms": "Si2–O1", "group": "OH", "length_ang": 1.697, "bond_order": 0.68, "charge": -0.88, "hydrogen_bonds_accepted": 1, "angle_from_the_leaving_atom": 121}, {"atoms": "Si2–O3", "group": "O(Si)", "length_ang": 1.784, "bond_order": 0.5, "charge": -1.01, "hydrogen_bonds_accepted": 1, "angle_from_the_leaving_atom": 93}, {"atoms": "Si2–O5", "group": "O(Si)", "length_ang": 1.688, "bond_order": 0.65, "charge": -1.01, "hydrogen_bonds_accepted": 0, "angle_from_the_leaving_atom": 120}, {"atoms": "Si2–F8", "group": "F", "length_ang": 1.788, "bond_order": 0.44, "charge": -0.67, "hydrogen_bonds_accepted": 0, "angle_from_the_leaving_atom": 93}]}, {"point": "saddle 2", "what": "Between the two ends of its descents, Si2–C7 breaks and H12 moves from O1 to C7.", "unstable_mode_per_cm": "1043i", "that_mode_mostly_changes": ["C7–H12", "O1–H12"], "free_energy_at_25_C_kJ_per_mol": {"ωB97M-V": 169.6, "PBE0-D3(BJ)": 170.6, "r²SCAN-D4": 158.7, "LC-ωPBE-D3(BJ)": 184.7, "ωB97M-V in C-PCM": 164.2}, "energy_without_thermal_terms_by_ωB97M-V_kJ_per_mol": 106.9, "centre": "Si2", "centre's_charge": 1.92, "centre's_neighbours": [{"atoms": "Si2–C7", "group": "CH₃, which leaves", "length_ang": 2.531, "bond_order": 0.21, "charge": -1.0}, {"atoms": "Si2–O1", "group": "OH", "length_ang": 1.643, "bond_order": 0.75, "charge": -0.97, "hydrogen_bonds_accepted": 1, "angle_from_the_leaving_atom": 75}, {"atoms": "Si2–O3", "group": "O(Si)", "length_ang": 1.634, "bond_order": 0.72, "charge": -1.01, "hydrogen_bonds_accepted": 0, "angle_from_the_leaving_atom": 88}, {"atoms": "Si2–O5", "group": "O(Si)", "length_ang": 1.637, "bond_order": 0.71, "charge": -1.01, "hydrogen_bonds_accepted": 0, "angle_from_the_leaving_atom": 87}, {"atoms": "Si2–F8", "group": "F", "length_ang": 1.671, "bond_order": 0.54, "charge": -0.6, "hydrogen_bonds_accepted": 1, "angle_from_the_leaving_atom": 173}], "other_changing_bonds": [{"atoms": "O1–H12", "length_ang": 1.103, "bond_order": 0.53}, {"atoms": "C7–H12", "length_ang": 1.594, "bond_order": 0.27}]}, {"point": "the products' complex", "molecules": "Si₃H₆O₃F⁻ + CH₄ + 3 H₂O", "free_energy_at_25_C_kJ_per_mol": {"ωB97M-V": -56.2, "PBE0-D3(BJ)": -51.3, "r²SCAN-D4": -64.9, "LC-ωPBE-D3(BJ)": -45.7, "ωB97M-V in C-PCM": -57.1}, "energy_without_thermal_terms_by_ωB97M-V_kJ_per_mol": -125.3, "centre": "Si2", "centre's_charge": 1.93, "centre's_neighbours": [{"atoms": "Si2–C7", "group": "CH₄, which leaves", "length_ang": 4.071, "bond_order": 0, "charge": -0.67}, {"atoms": "Si2–O1", "group": "O", "length_ang": 1.57, "bond_order": 1.01, "charge": -1.08, "hydrogen_bonds_accepted": 2}, {"atoms": "Si2–O3", "group": "O(Si)", "length_ang": 1.634, "bond_order": 0.69, "charge": -1.02, "hydrogen_bonds_accepted": 0}, {"atoms": "Si2–O5", "group": "O(Si)", "length_ang": 1.635, "bond_order": 0.69, "charge": -1.02, "hydrogen_bonds_accepted": 0}, {"atoms": "Si2–F8", "group": "F", "length_ang": 1.628, "bond_order": 0.59, "charge": -0.6, "hydrogen_bonds_accepted": 0}], "imaginary_modes_counted_as_real_per_cm": ["14i"]}], "barrier": {"at_25_C_kJ_per_mol": {"ωB97M-V": 169.6, "PBE0-D3(BJ)": 170.6, "r²SCAN-D4": 158.7, "LC-ωPBE-D3(BJ)": 184.7, "ωB97M-V in C-PCM": 164.2}, "range_over_the_methods_kJ_per_mol": 26.0, "that_range_as_percent_of_ωB97M-V's_barrier": 15, "by_ωB97M-V_it_runs": "from the separate reactants to saddle 2", "its_parts_by_ωB97M-V_kJ_per_mol": {"energy_in_a_vacuum": 26.8, "the_continuum": 80.0, "zero_point_energy": 1.3, "thermal_enthalpy": -3.5, "minus_T_times_entropy": 64.9}, "the_same_rise_by_the_structures'_B3LYP-D4_kJ_per_mol": 196.5}, "rates": [{"celsius": 25, "barrier_by_ωB97M-V_kJ_per_mol": 169.6, "log10_of_the_rate_per_second_with_1_mol_per_L_of_etchant": {"ωB97M-V": -16.9, "PBE0-D3(BJ)": -17.1, "r²SCAN-D4": -15.0, "LC-ωPBE-D3(BJ)": -19.6, "ωB97M-V in C-PCM": -16.0}, "log10_of_the_dilute_rate_constant_from_the_separate_reactants_by_ωB97M-V_L_per_mol_s": -16.9}, {"celsius": 80, "barrier_by_ωB97M-V_kJ_per_mol": 181.0, "log10_of_the_rate_per_second_with_1_mol_per_L_of_etchant": {"ωB97M-V": -13.9, "PBE0-D3(BJ)": -14.0, "r²SCAN-D4": -12.3, "LC-ωPBE-D3(BJ)": -16.1, "ωB97M-V in C-PCM": -13.1}}], "net_reaction": {"about": "That bond's reaction with the neutral reagent, between separate molecules in the continuum with no explicit water, each at 1 mol/L but for water, which is pure. Against eight measured equilibria, ωB97M-V's net reactions are 28 kJ/mol (109%) too favourable for the four in which HF replaces a borate's OH, and 6 (47%) off on average for the rest. Against the NBS tables (Wagman et al., J. Phys. Chem. Ref. Data 11, Suppl. 2, 1982), ωB97M-V in SMD hydrates a lone HF 14 kJ/mol (43%) too weakly, and a water 4 kJ/mol (16%) too strongly, which by itself makes the side with HF too high.", "smiles": "C[Si](O)(O[SiH3])O[SiH3] + F >> C + O[Si](F)(O[SiH3])O[SiH3]", "free_energy_at_25_C_kJ_per_mol": {"ωB97M-V": -127.1, "PBE0-D3(BJ)": -120.1, "r²SCAN-D4": -133.5, "LC-ωPBE-D3(BJ)": -120.8, "CCSD(T)": -130.2, "ωB97M-V in C-PCM": -133.3}, "energy_without_thermal_terms_by_ωB97M-V_kJ_per_mol": -126.7}, "other_saddles_or_held_points": {"about": "These are the structures' own B3LYP-D4 energies, with no thermal terms, above the reactants' complex. None is on the paths above.", "list": [{"between": ["the reactants' complex", "the products' complex"], "is_a_saddle": true, "energy_kJ_per_mol": 206.2, "changing_bonds_ang": ["O–H 1.18", "Si–C 2.35", "C–H 1.48"]}]}, "starts_in_the_search": 7352, "series": ["Si–CH₃, with OH or OSiH₃ on the centre, in which what changes is the number of OSiH₃ groups on the centre", "Si(OSiH₃)₂(OH)–CH₃ with each etchant"], "structures_ang": {"the separate cluster": ["C -2.370 0.268 -0.592", "Si -0.568 0.614 -0.525", "O -0.275 1.961 -1.425", "O 0.326 -0.616 -1.134", "Si 1.053 -2.071 -0.889", "O -0.092 0.852 1.025", "Si 1.154 0.907 2.098", "H -2.609 -0.626 0.006", "H -2.947 1.116 -0.190", "H -2.694 0.088 -1.629", "H 0.640 2.259 -1.546", "H 2.512 -1.926 -1.109", "H 0.805 -2.539 0.496", "H 0.502 -3.053 -1.853", "H 1.724 2.275 2.136", "H 0.633 0.546 3.437", "H 2.209 -0.055 1.694"], "the reactants' complex": ["O -0.615 -2.069 -0.143", "Si -1.233 -0.582 -0.345", "O -0.778 0.405 0.909", "Si -1.147 0.697 2.494", "O -0.584 0.117 -1.679", "Si -0.442 1.471 -2.599", "C -3.069 -0.674 -0.460", "F 1.844 -2.337 0.255", "O 2.787 -0.520 -1.334", "O 1.878 1.482 0.361", "O 2.397 -0.703 2.273", "H 0.383 -2.189 0.017", "H -0.164 1.674 3.010", "H -2.516 1.261 2.592", "H -1.079 -0.558 3.279", "H -1.495 1.471 -3.644", "H -0.587 2.685 -1.760", "H 0.890 1.468 -3.245", "H -3.377 -1.307 -1.307", "H -3.501 -1.100 0.461", "H -3.497 0.331 -0.607", "H 2.468 -1.267 -0.752", "H 3.753 -0.595 -1.336", "H 2.227 0.832 -0.295", "H 0.948 1.219 0.487", "H 2.319 0.150 1.807", "H 2.189 -1.362 1.564"], "saddle 1": ["O -1.053 -0.636 0.050", "Si 0.129 0.313 0.771", "O 0.646 -0.216 2.249", "Si 1.615 -1.446 2.764", "O -0.907 1.551 1.257", "Si -2.414 1.675 1.877", "C 1.350 1.248 -0.268", "F 1.296 -1.472 0.107", "O -0.050 0.068 -3.831", "O -2.272 0.503 -2.135", "O 1.757 -1.530 -2.421", "H -0.659 -1.467 -0.263", "H 3.003 -1.352 2.256", "H 1.681 -1.277 4.242", "H 1.045 -2.789 2.508", "H -2.694 0.593 2.858", "H -3.442 1.611 0.806", "H -2.535 2.985 2.566", "H 1.329 2.318 -0.011", "H 2.372 0.868 -0.140", "H 1.087 1.152 -1.333", "H -0.821 0.235 -3.247", "H 0.557 -0.497 -3.300", "H -1.893 0.107 -1.314", "H -2.390 1.441 -1.923", "H 1.674 -2.456 -2.692", "H 1.589 -1.530 -1.433"], "intermediate 1": ["O 0.795 1.425 -0.658", "Si 1.131 -0.236 -0.569", "O -0.560 -0.505 -0.070", "Si -1.133 -1.120 1.331", "O 1.656 -0.907 0.888", "Si 3.121 -1.106 1.594", "C 0.962 -1.329 -2.081", "F 2.834 0.158 -0.943", "O -0.885 2.768 1.087", "O -2.443 0.420 -1.731", "O -3.483 2.027 0.235", "H -0.306 2.264 0.471", "H -2.619 -1.083 1.247", "H -0.738 -0.342 2.533", "H -0.739 -2.539 1.544", "H 2.884 -1.799 2.886", "H 3.792 0.187 1.882", "H 4.031 -1.951 0.779", "H 0.713 -2.355 -1.763", "H 0.120 -0.982 -2.703", "H 1.865 -1.368 -2.707", "H -1.799 2.519 0.828", "H 1.575 1.947 -0.896", "H -1.705 0.065 -1.163", "H -2.004 0.978 -2.391", "H -3.887 1.421 0.874", "H -3.179 1.443 -0.505"], "saddle 2": ["O -0.228 -1.723 0.225", "Si 0.772 -0.452 0.513", "O 2.389 -0.656 0.620", "Si 3.772 -1.028 -0.182", "O 0.302 1.065 0.117", "Si -0.442 1.955 -1.045", "C 0.977 -0.914 -1.967", "F 0.504 -0.304 2.157", "O -2.901 -1.301 0.377", "O -3.387 1.210 1.330", "O -1.274 1.728 3.060", "H 0.120 -1.608 -0.815", "H 4.090 0.000 -1.201", "H 3.673 -2.357 -0.830", "H 4.861 -1.062 0.824", "H 0.518 2.342 -2.105", "H -1.572 1.210 -1.647", "H -0.961 3.183 -0.396", "H 0.141 -0.711 -2.664", "H 1.681 -0.072 -2.086", "H 1.502 -1.812 -2.342", "H -1.925 -1.484 0.351", "H -3.267 -1.966 0.978", "H -3.217 0.308 0.955", "H -3.500 1.789 0.562", "H -0.608 1.075 2.779", "H -2.021 1.586 2.433"], "the products' complex": ["O 1.211 1.306 0.609", "Si 0.964 1.589 -0.915", "O 1.441 0.401 -1.929", "Si 1.406 -1.149 -2.458", "O -0.570 2.000 -1.302", "Si -2.172 1.659 -1.367", "C -1.201 -1.645 0.279", "F 1.823 2.871 -1.432", "O 0.397 -0.878 3.579", "O 2.326 -0.897 1.530", "O -0.673 1.468 2.447", "H 1.104 -1.001 2.905", "H 2.443 -1.302 -3.507", "H 1.694 -2.084 -1.343", "H 0.075 -1.466 -3.029", "H -2.687 1.334 -0.014", "H -2.416 0.510 -2.272", "H -2.877 2.856 -1.886", "H -0.680 -2.581 0.521", "H -1.554 -1.680 -0.762", "H -2.059 -1.513 0.953", "H -0.065 -0.070 3.262", "H -0.509 -0.803 0.408", "H 1.922 -0.070 1.125", "H 2.165 -1.597 0.879", "H -1.520 1.300 2.010", "H 0.010 1.440 1.709"]}, "run_times": ["search by a learned potential (OrbMol-v2) plus a model of solvation (27 atoms): 823 s on 32 vCPUs (AMD EPYC).", "convergence of saddles, with the descents to their ends, by B3LYP-D4 in C-PCM water, in PySCF, 3 runs (27 atoms): 781 to 1,100 s each on 8 vCPUs (AMD EPYC).", "relaxation of the lowest candidates by B3LYP-D4 in C-PCM water, in PySCF, 4 runs (17 to 27 atoms): 146 to 677 s each on 8 vCPUs (AMD EPYC, Intel Xeon).", "vibrations by B3LYP-D4 in C-PCM water, in PySCF, 7 runs (14 to 27 atoms): 130 to 906 s each on 16 vCPUs (AMD EPYC).", "search by a learned potential (OrbMol-v2) plus a model of solvation, 3 runs (10 to 17 atoms): 109 to 240 s each on 16 vCPUs (AMD EPYC, Intel Xeon).", "relaxation of the lowest candidates by B3LYP-D4 in C-PCM water, in PySCF, 4 runs (2 to 14 atoms): 12 to 327 s each on 4 vCPUs (AMD EPYC, Intel Xeon).", "vibrations by B3LYP-D4 in C-PCM water, in PySCF, 3 runs (2 to 10 atoms): 7 to 75 s each on 4 vCPUs (AMD EPYC, Intel Xeon).", "search by a learned potential (OrbMol-v2) plus a model of solvation, 2 runs (2 to 5 atoms): 11 to 12 s each on 4 vCPUs (AMD EPYC).", "def2-TZVPD single points in PySCF, in four functionals in SMD water, and in ωB97M-V also in C-PCM and a vacuum, 10 runs (2 to 27 atoms): 11 to 971 s each on 4 vCPUs (AMD EPYC, Intel Xeon)."]}